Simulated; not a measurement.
{"series": "ZrO2 with 2 La on cation sites and 1 anion vacancy, in a cell of 32 formula units, as a (001) film", "what_changes": "the strain", "about": "These values are gathered from the members' own records, and the series may have further members that aren't given here. A pair of members is compared in the methods that have both. The methods disagree on it if two put it in opposite orders, each by more than any stated margin, and it's otherwise too close to tell if one is within that margin. Signs are counted likewise. A percentage is null where the mean size is within the margin. Agreement between methods doesn't show that they're right.", "quantities": [{"quantity": "the monoclinic (P2₁/c) phase's energy over that of the polar phase in the film's named orientation, in meV per formula unit"}, {"quantity": "the tetragonal (P4₂/nmc) phase's energy over that of the polar phase in the film's named orientation, in meV per formula unit"}, {"quantity": "the best-oriented polar phase's energy over that of the polar phase in the film's named orientation, in meV per formula unit"}, {"quantity": "the polar phase's gap, in eV", "methods_and_checks": ["DFT, from structures that the learned potential PET-MAD proposed. Each semilocal functional has its own relaxations, and any other method is a single point on those of r²SCAN+rVV10. A film is a bulk cell, strained from its own composition's stress-free polar phase. The gap counts a defect's level. The nearest checks against measurements follow. The HSE06 gap, against a film of Hf0.5Zr0.5O2: 6% too high on 1 value (mark 10%). This met our marks."], "agreement": {"margin": 0.03, "all methods": {"on_each_pair's_order": {"agree": 13, "disagree": 0, "too_close_to_tell": 8}}, "PBEsol against r²SCAN+rVV10": {"on_each_pair's_order": {"agree": 13, "disagree": 0, "too_close_to_tell": 8}, "mean_difference": -0.453, "mean_absolute_difference_as_percent_of_the_mean_size": 11.7}, "LDA against r²SCAN+rVV10": {"on_each_pair's_order": {"agree": 15, "disagree": 0, "too_close_to_tell": 6}, "mean_difference": -0.474, "mean_absolute_difference_as_percent_of_the_mean_size": 12.3}, "HSE06 against r²SCAN+rVV10": {"on_each_pair's_order": {"agree": 17, "disagree": 0, "too_close_to_tell": 4}, "mean_difference": 1.07, "mean_absolute_difference_as_percent_of_the_mean_size": 27.6}, "r²SCAN against r²SCAN+rVV10": {"on_each_pair's_order": {"agree": 12, "disagree": 0, "too_close_to_tell": 3}, "mean_difference": 0.035, "mean_absolute_difference_as_percent_of_the_mean_size": 0.9}}}, {"quantity": "the barrier to uniform reversal by the tetragonal structure, in meV per formula unit"}, {"quantity": "the barrier to uniform reversal across the cation planes, in meV per formula unit"}, {"quantity": "the barrier on the lowest free path found, in meV per formula unit"}, {"quantity": "the polarisation that reverses by the tetragonal structure, in μC/cm²", "methods_and_checks": ["DFT, from structures that the learned potential PET-MAD proposed. Each semilocal functional has its own relaxations, and any other method is a single point on those of r²SCAN+rVV10. A film is a bulk cell, strained from its own composition's stress-free polar phase. The nearest checks against measurements follow, for r²SCAN+rVV10. The polarisation by the tetragonal route, against spontaneous ones inferred from Y-doped HfO2 films: 12% off on 3 values (mark 20%). This met our marks. That polarisation, against √3 times the remanent one of (111) HfO2 films with Ce, Y or Zr: 2.1 times as large on 5 values (mark 20%); the changes are 46% off; 2 of 2 go the right way. This missed our marks. A remanent value counts only the part of a film that is polar and switches."], "agreement": {"margin": 0.3, "all methods": {"on_each_pair's_order": {"agree": 3, "disagree": 0}}, "PBEsol against r²SCAN+rVV10": {"on_each_pair's_order": {"agree": 3, "disagree": 0}, "mean_difference": 1.73, "mean_absolute_difference_as_percent_of_the_mean_size": 4.3}, "r²SCAN against r²SCAN+rVV10": {"on_each_pair's_order": {"agree": 1, "disagree": 0}, "mean_difference": -1.65, "mean_absolute_difference_as_percent_of_the_mean_size": 3.8}, "LDA against r²SCAN+rVV10": {"on_each_pair's_order": {"agree": 1, "disagree": 0}, "mean_difference": 4.75, "mean_absolute_difference_as_percent_of_the_mean_size": 12.3}}}, {"quantity": "the polarisation that reverses across the cation planes, in μC/cm²", "methods_and_checks": ["DFT, from structures that the learned potential PET-MAD proposed. Each semilocal functional has its own relaxations, and any other method is a single point on those of r²SCAN+rVV10. A film is a bulk cell, strained from its own composition's stress-free polar phase. The nearest checks against measurements follow, for r²SCAN+rVV10. The polarisation by the tetragonal route, against spontaneous ones inferred from Y-doped HfO2 films: 12% off on 3 values (mark 20%). This met our marks. That polarisation, against √3 times the remanent one of (111) HfO2 films with Ce, Y or Zr: 2.1 times as large on 5 values (mark 20%); the changes are 46% off; 2 of 2 go the right way. This missed our marks. A remanent value counts only the part of a film that is polar and switches."], "agreement": {"margin": 0.3, "all methods": {"on_each_pair's_order": {"agree": 15, "disagree": 0, "too_close_to_tell": 6}}, "PBEsol against r²SCAN+rVV10": {"on_each_pair's_order": {"agree": 21, "disagree": 0}, "mean_difference": 0.486, "mean_absolute_difference_as_percent_of_the_mean_size": 0.8}, "LDA against r²SCAN+rVV10": {"on_each_pair's_order": {"agree": 15, "disagree": 0, "too_close_to_tell": 6}, "mean_difference": 0.157, "mean_absolute_difference_as_percent_of_the_mean_size": 2.8}, "r²SCAN against r²SCAN+rVV10": {"on_each_pair's_order": {"agree": 15, "disagree": 0}, "mean_difference": 1.52, "mean_absolute_difference_as_percent_of_the_mean_size": 2.3}}}]}